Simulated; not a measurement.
{"formula": "TiSnO3", "space_group": "R-3", "property": "point defect", "of": {"defect": "Cr on Ti's site"}, "method": {"name": "HSE06 supercell at one k-point, with the atoms held where r²SCAN+rVV10 left them after a search in PBEsol, and corrected for its size", "program": "VASP 6.6.1, with our DFT code for the band gap and the permittivities, and pydefect 0.10.1 for the correction", "known_error": "Twelve levels of V to Ni in five semiconductors, none an oxide or halide, lay 0.2 eV too near the valence band on average and up to 0.75."}, "notes": ["Charges from +2 to −2 were calculated, in a supercell of 60 atoms whose images lie 10.1 Å apart. There, at one mean-value k-point, away from Γ, VASP relaxed 28 defect structures with PBEsol, and then, with r²SCAN+rVV10, the best at each charge that the defect held. A relaxation stops, often at its first step in the second functional, once it is predicted to gain under 4 meV more in the first or 8 meV in the second, and that gain is counted. One that runs out of steps may have up to 50 meV left. The size correction (after Kumagai and Oba) uses a static permittivity of 10 to 30 by axis.", "Only the nearest neighbours are listed, so longer bonds may be left out.", "The remaining notes are on the crystal's structure and ground state.", "The gap in r²SCAN+rVV10 is typically 20 to 30% too narrow, by our tests."], "caution": "Some of these results are doubtful; see the notes after them.", "structure": {"cell": {"a": 5.061, "c": 20.541}, "sites": [["Ti", "6c", 0, 0, 0.1701], ["Sn", "6c", 0, 0, 0.393], ["O", "18f", 0.0012, 0.3554, 0.5519]], "relaxed_in": "r²SCAN+rVV10", "starting_structure": "a calculated one from the Materials Project"}, "values": {"host_band_gap_eV": 1.89, "stable_charges": [0, -1], "further_charges_may_be_stable": true, "transition_levels": [{"charges": "0/-1", "above_valence_band_eV": null, "below_conduction_band_eV": null}]}, "ground_state": {"method": "r²SCAN+rVV10", "program": "our DFT code", "energy_above_hull_meV_per_atom": 27, "magnetic_order": "none"}, "notes_on_the_results": {"notes": ["VASP then ran HSE06 on four of the defect's structures and on the perfect cell, with the atoms held. Those are the states that were stable in r²SCAN or might become so, with any other spin that lay lowest in PBEsol but that neither of the two could hold, and the hybrid hasn't tested any other charge. The valence-band top is the perfect cell's highest level, moved by r²SCAN's step from its k-point to the true top, and the gap of 1.9 eV is HSE06's by our DFT code. These values leave out spin–orbit coupling, which hardly changes the ground state's gap.", "As the Fermi level rises through the gap, the defect's charge goes from 0 to −1. (0/−1) isn't settled: at a charge of 0, a further hole may well be held like the one before it, but this method can't show by how much. It isn't known whether the defect can turn positive.", "Counting from the valence-band top, the study from r²SCAN+rVV10's energies, in the same gap, has (0/−1) not settled.", "At a charge of −1, with three unpaired electrons and 97% of the atoms' spin on one Cr, it has 6 O at 1.97 Å, where Ti had 6 O at 1.92 to 1.99 Å.", "In HSE06 some of the charge is in a band at a charge of +2 and 0, so those are left out.", "Where Cr has a partly filled d or f shell, its levels are less sure, since its structures and spins come from semilocal functionals, and a hybrid too can misplace such a shell. At a charge of −2 a state with four unpaired electrons lay lowest in PBEsol, but had some of its charge in a band. So the one that was kept, with no unpaired electrons, may be an excited state, and that charge more stable than it seems.", "These further numbers aren't settled. A state at a charge of 0 isn't counted, since some of the charge is in a band. A state at a charge of −2 isn't counted, since a carrier is held only weakly or loosely, and a distortion that wasn't calculated might trap it. If they are counted, then by HSE06's own states, at +2, 0, −1 and −2, (0/−1) lies 0.18 eV inside the valence band, and (−1/−2) lies 0.22 eV below the conduction-band bottom. The energy of so spread an electron depends on the cell. At its one k-point, the perfect crystal's lowest empty level lies 0.07 eV above the conduction-band bottom, and the electron gains up to 0.14 eV by exchange with itself. The energy of so spread a hole depends on the cell. At its one k-point, the perfect crystal's highest filled level lies 0.44 eV below the valence-band top, and the hole gains up to 0.14 eV by exchange with itself."]}, "run_times": {"this_property": ["Our DFT code, r²SCAN single point, 2 runs (10 atoms): 6 s (81 k-points) and 10 s (256 k-points) on 4 vCPUs (AMD EPYC).", "Our DFT code, r²SCAN single point with band energies, 3 runs (10 atoms, 81 k-points): from 8 s (bands at 33 k-points) to 10 s (bands at 69 k-points) on 4 vCPUs (AMD EPYC), summing to 26 s.", "Our DFT code, HSE06 single point with band energies (10 atoms, 108 k-points, bands at 2 k-points): 52 s on 16 vCPUs (Intel Xeon).", "Our DFT code, r²SCAN single point with band energies (10 atoms, 196 k-points, bands at 4 k-points): 5 s on 4 vCPUs (AMD EPYC 9R45).", "Our DFT code, r²SCAN DFPT Γ-point phonons, permittivity and Born charges with their ground state (10 atoms, 108 k-points, further k-points of its own for the field's response): 67 s on 4 vCPUs (Intel Xeon 6975P-C).", "pydefect, finite-size charge corrections, 30 runs: 2 to 4 s each on 4 vCPUs, summing to 65 s.", "Its runs, timed or not, include those on the perfect crystal, and the semilocal search for the defect's structures."]}}